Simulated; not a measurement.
{"material": "Sc on 3C-SiC(110)", "family": "contacts to silicon carbide", "design": {"semiconductor": "3C-SiC", "face": "(110)", "contact": "Sc"}, "name": "Sc on 3C-SiC(110)", "semiconductor": "3C-SiC", "semiconductor_face": "(110)", "contact": "Sc", "contact_structure": "hcp", "contact_space_group": "P6_3/mmc", "spin": "none, so any magnetic order is left out", "terminating_element": null, "segregated_element": null, "method": "Periodic cells of alternating semiconductor and contact, each with two interfaces and its own orientation of the contact, which takes the strain. The learned potential PET-MAD chose each cell's endings and arrangement. Our DFT code then relaxed all but the semiconductor's middle in r²SCAN (PAW, 480 eV). A barrier joins r²SCAN's Fermi level to the bulk's HSE06 band edges through the electrostatic potential in that middle, with spin–orbit coupling in the valence edge. It and the interface energy are means of the cell's two interfaces. The interface energy is against the bulk semiconductor and the strained contact, whose strain energy is the learned potential's, at the chemical potentials given, which are in the middle of any range that is left free, and against the pure element for any added atoms. That with no reservoir has each cell at the potentials that favour it least, of those that the two crystals allow. A relaxation has settled once its forces are under 0.12 eV/Å and the next step promises under 0.03 eV, or once they are under 0.35 eV/Å and two steps have gained under 0.03 eV.", "check_against_measurements": {"summary": "This method failed its comparison with measurements on such contacts. Against 8 published barriers of cleanly laid or reacted contacts on bare 6H-SiC, it was 0.39 eV off (root mean square), and 0.18 eV too high on average. Seven more, on oxygen-covered 3C-SiC, were 0.71 eV too low. Over all 15, the difference between two contacts was 0.51 eV off, which is worse than the 0.41 eV of predicting none, and had the right sign in only 12 of 23 pairs that differ by 0.2 eV or more. Most compounds, and interface energies, are unchecked. The calculated gaps are 0.11 to 0.14 eV under the measured ones in Hara's thesis (Kyoto University). So these values are this method's, and aren't known to be a real contact's.", "properties": {}}, "notes": ["every interface is clean and at 0 K; the search lets the outer 3 to 4 Å of each crystal mix, which for a reactive metal can take up most or all of the contact, as that may be only 11 Å thick", "the search is short and can miss the lowest arrangement, and the barriers have no image lowering or band bending", "the k-mesh is shifted to leave out the zone's centre, so states at a band's very edge aren't sampled; a negative barrier means that the Fermi level lies in the band, and its size is rough", "VASP supplied the band edges' small steps from the k-mesh to the true extrema, and the spin–orbit shift"], "caution": "Some of these results are doubtful; see the notes after them.", "electron_barrier_eV": 0.58, "hole_barrier_eV": 1.64, "hse06_band_gap_eV": 2.22, "interface_energy_J_per_m2": -0.04, "interface_energy_with_no_reservoir_J_per_m2": 0.06, "values_are": "means over the cells", "cells_without_a_result": 0, "barrier_standard_error_eV": 0.27, "barrier_standard_error_is": "from the 0.27 eV by which such a contact's cells usually scatter", "chemical_potentials_against_the_elements_eV": {"Si": -0.36, "C": -0.36, "Sc": 0.0}, "cells": [{"contact_face": "(10-10)", "contact_strains_percent": [6.8, -3.1], "area_angstrom2": 53.6, "formula": "C53Sc30Si51", "electron_barrier_eV": 0.58, "hole_barrier_eV": 1.64, "interface_energy_J_per_m2": -0.04, "rough_electron_barriers_at_the_semiconductors_upper_and_lower_faces_from_the_field_in_its_middle_eV": [0.53, 0.64], "k_mesh": [4, 4, 1], "largest_force_eV_per_angstrom": 0.078, "relaxation_settled": true, "thickest_mixed_layer_angstrom": 3.0, "contact_atoms": 30, "contact_atoms_over_3.6_angstrom_from_the_semiconductors": 12, "structure_from_the_learned_potential": {"lattice_angstrom": [[6.157, 0.0, 0.0], [0.0, 8.707, 0.0], [-1.114, -2.585, 33.199]], "species": ["Sc", "Sc", "Sc", "C", "Si", "Sc", "Sc", "Sc", "C", "Sc", "Sc", "C", "Sc", "C", "C", "Si", "Si", "Si", "C", "C", "C", "Si", "Si", "Si", "C", "C", "Si", "C", "C", "Si", "Si", "Si", "C", "Si", "C", "Si", "C", "Si", "C", "Si", "C", "Si", "C", "Si", "C", "Si", "C", "Si", "C", "Si", "C", "Si", "C", "Si", "C", "Si", "C", "Si", "C", "Si", "C", "Si", "C", "Si", "C", "Si", "C", "Si", "C", "Si", "C", "Si", "C", "Si", "C", "Si", "C", "Si", "C", "Si", "C", "Si", "C", "Si", "C", "Si", "C", "Si", "C", "Si", "C", "Si", "C", "Si", "C", "Si", "C", "C", "C", "Si", "Si", "Si", "C", "Si", "C", "Si", "Si", "Si", "Si", "C", "C", "C", "C", "Sc", "Sc", "Sc", "Sc", "Sc", "Sc", "Sc", "Sc", "Sc", "Sc", "Sc", "Sc", "Sc", "Sc", "Sc", "Sc", "Sc", "Sc", "Sc", "Sc", "Sc"], "cartesian_positions_angstrom": [[2.012, 3.1, -14.895], [-0.708, 5.675, -14.74], [4.528, -0.237, -13.696], [0.658, 2.047, -13.286], [3.664, 4.264, -13.024], [0.722, 4.396, -12.466], [2.587, 1.441, -12.236], [3.158, 6.675, -11.412], [4.322, -0.013, -11.468], [5.892, 1.756, -11.15], [6.082, 7.299, -10.672], [1.462, 5.588, -10.257], [3.117, 3.988, -10.267], [1.834, 1.4, -10.194], [4.653, 5.628, -10.11], [6.093, 4.44, -9.972], [3.472, 0.447, -9.848], [1.568, 6.572, -8.558], [3.121, 7.704, -8.55], [6.13, 3.225, -8.493], [0.006, 7.608, -8.493], [1.551, 2.166, -8.483], [4.617, 6.553, -8.463], [4.538, 2.148, -8.379], [3.054, 3.22, -8.303], [1.548, 5.461, -6.984], [0.006, 8.669, -6.972], [1.522, 1.066, -6.947], [4.611, 5.444, -6.931], [6.154, 4.363, -6.945], [3.072, -0.002, -6.926], [3.074, 4.363, -6.906], [4.631, 1.052, -6.879], [4.622, 6.533, -5.387], [3.077, 3.269, -5.365], [4.62, 2.18, -5.375], [3.073, 7.612, -5.397], [1.532, 6.53, -5.403], [6.162, 3.274, -5.402], [1.54, 2.171, -5.399], [6.158, 7.617, -5.392], [0.0, 0.0, -3.848], [4.618, 5.442, -3.848], [0.0, 4.354, -3.848], [4.618, 1.088, -3.848], [3.079, 0.0, -3.848], [1.539, 5.442, -3.848], [3.079, 4.354, -3.848], [1.539, 1.088, -3.848], [1.539, 2.177, -2.309], [0.0, 7.619, -2.309], [1.539, 6.531, -2.309], [0.0, 3.265, -2.309], [4.618, 2.177, -2.309], [3.079, 7.619, -2.309], [4.618, 6.531, -2.309], [3.079, 3.265, -2.309], [3.079, 4.354, -0.77], [1.539, 1.088, -0.77], [3.079, 0.0, -0.77], [1.539, 5.442, -0.77], [6.157, 4.354, -0.77], [4.618, 1.088, -0.77], [6.157, 0.0, -0.77], [4.618, 5.442, -0.77], [4.618, 6.531, 0.77], [3.079, 3.265, 0.77], [4.618, 2.177, 0.77], [3.079, 7.619, 0.77], [1.539, 6.531, 0.77], [0.0, 3.265, 0.77], [1.539, 2.177, 0.77], [0.0, 7.619, 0.77], [0.0, 0.0, 2.309], [4.618, 5.442, 2.309], [0.0, 4.354, 2.309], [4.618, 1.088, 2.309], [3.079, 0.0, 2.309], [1.539, 5.442, 2.309], [3.079, 4.354, 2.309], [1.539, 1.088, 2.309], [1.539, 2.177, 3.848], [0.0, 7.619, 3.848], [1.539, 6.531, 3.848], [0.0, 3.265, 3.848], [4.618, 2.177, 3.848], [3.079, 7.619, 3.848], [4.618, 6.531, 3.848], [3.079, 3.265, 3.848], [3.08, 4.342, 5.396], [1.54, 1.105, 5.411], [3.078, 0.014, 5.364], [1.54, 5.424, 5.389], [-0.0, 4.343, 5.391], [4.615, 1.102, 5.4], [-0.001, 0.016, 5.366], [4.619, 5.428, 5.404], [3.075, 7.591, 6.851], [0.004, 7.605, 6.862], [1.531, 6.52, 6.919], [4.622, 6.525, 6.945], [4.624, 2.163, 6.969], [-0.004, 3.256, 6.958], [1.536, 2.176, 6.983], [3.081, 3.254, 6.982], [3.088, 8.642, 8.37], [0.035, -0.021, 8.375], [3.075, 4.508, 8.432], [6.121, 4.441, 8.445], [1.508, 5.529, 8.48], [4.639, 1.055, 8.513], [1.551, 1.065, 8.535], [4.618, 5.559, 8.553], [3.092, 2.073, 9.947], [4.672, 7.456, 10.21], [6.126, 1.941, 10.29], [1.631, 8.039, 10.612], [1.467, 4.971, 10.605], [4.539, 4.58, 10.74], [4.128, 0.56, 12.797], [1.918, 3.104, 12.822], [6.073, 6.335, 12.939], [3.044, 6.257, 13.329], [4.97, 3.412, 13.477], [1.039, 0.36, 13.55], [1.044, 4.74, 15.444], [2.883, 1.853, 15.701], [5.206, 7.788, 15.599], [2.165, 7.378, 16.298], [4.152, 4.949, 16.256], [5.904, 2.042, 15.984], [6.19, 6.355, 18.515], [1.346, 3.592, 18.407], [4.075, 0.063, 18.533]]}, "structure_relaxed_in_r2scan": {"lattice_angstrom": [[6.157, 0.0, 0.0], [0.0, 8.707, 0.0], [-1.145, -2.608, 33.127]], "species": ["Sc", "Sc", "Sc", "C", "Si", "Sc", "Sc", "Sc", "C", "Sc", "Sc", "C", "Sc", "C", "C", "Si", "Si", "Si", "C", "C", "C", "Si", "Si", "Si", "C", "C", "Si", "C", "C", "Si", "Si", "Si", "C", "Si", "C", "Si", "C", "Si", "C", "Si", "C", "Si", "C", "Si", "C", "Si", "C", "Si", "C", "Si", "C", "Si", "C", "Si", "C", "Si", "C", "Si", "C", "Si", "C", "Si", "C", "Si", "C", "Si", "C", "Si", "C", "Si", "C", "Si", "C", "Si", "C", "Si", "C", "Si", "C", "Si", "C", "Si", "C", "Si", "C", "Si", "C", "Si", "C", "Si", "C", "Si", "C", "Si", "C", "Si", "C", "C", "C", "Si", "Si", "Si", "C", "Si", "C", "Si", "Si", "Si", "Si", "C", "C", "C", "C", "Sc", "Sc", "Sc", "Sc", "Sc", "Sc", "Sc", "Sc", "Sc", "Sc", "Sc", "Sc", "Sc", "Sc", "Sc", "Sc", "Sc", "Sc", "Sc", "Sc", "Sc"], "cartesian_positions_angstrom": [[2.016, 3.068, -14.854], [-0.826, 5.619, -14.749], [4.481, -0.283, -13.705], [0.657, 2.006, -13.251], [3.62, 4.215, -12.992], [0.745, 4.337, -12.455], [2.595, 1.428, -12.23], [3.164, 6.658, -11.496], [4.354, -0.024, -11.454], [5.932, 1.71, -11.124], [6.082, 7.274, -10.674], [1.457, 5.578, -10.262], [3.129, 4.033, -10.257], [1.847, 1.372, -10.191], [4.644, 5.639, -10.098], [6.073, 4.422, -9.984], [3.486, 0.43, -9.847], [1.57, 6.577, -8.557], [3.125, 7.709, -8.533], [6.135, 3.234, -8.493], [0.011, 7.624, -8.494], [1.556, 2.161, -8.489], [4.62, 6.566, -8.461], [4.548, 2.158, -8.372], [3.059, 3.22, -8.314], [1.55, 5.463, -6.985], [0.01, 8.679, -6.965], [1.525, 1.073, -6.941], [4.615, 5.446, -6.937], [6.158, 4.362, -6.943], [3.071, 0.004, -6.917], [3.076, 4.362, -6.91], [4.631, 1.055, -6.876], [4.625, 6.532, -5.389], [3.078, 3.271, -5.367], [4.62, 2.182, -5.374], [3.075, 7.611, -5.394], [1.531, 6.531, -5.403], [6.162, 3.276, -5.398], [1.54, 2.176, -5.397], [6.158, 7.618, -5.391], [0.0, 0.0, -3.848], [4.618, 5.442, -3.848], [0.0, 4.354, -3.848], [4.618, 1.088, -3.848], [3.079, 0.0, -3.848], [1.539, 5.442, -3.848], [3.079, 4.354, -3.848], [1.539, 1.088, -3.848], [1.539, 2.177, -2.309], [0.0, 7.619, -2.309], [1.539, 6.531, -2.309], [0.0, 3.265, -2.309], [4.618, 2.177, -2.309], [3.079, 7.619, -2.309], [4.618, 6.531, -2.309], [3.079, 3.265, -2.309], [3.079, 4.354, -0.77], [1.539, 1.088, -0.77], [3.079, 0.0, -0.77], [1.539, 5.442, -0.77], [6.157, 4.354, -0.77], [4.618, 1.088, -0.77], [6.157, 0.0, -0.77], [4.618, 5.442, -0.77], [4.618, 6.531, 0.77], [3.079, 3.265, 0.77], [4.618, 2.177, 0.77], [3.079, 7.619, 0.77], [1.539, 6.531, 0.77], [0.0, 3.265, 0.77], [1.539, 2.177, 0.77], [0.0, 7.619, 0.77], [0.0, 0.0, 2.309], [4.618, 5.442, 2.309], [0.0, 4.354, 2.309], [4.618, 1.088, 2.309], [3.079, 0.0, 2.309], [1.539, 5.442, 2.309], [3.079, 4.354, 2.309], [1.539, 1.088, 2.309], [1.539, 2.177, 3.848], [0.0, 7.619, 3.848], [1.539, 6.531, 3.848], [0.0, 3.265, 3.848], [4.618, 2.177, 3.848], [3.079, 7.619, 3.848], [4.618, 6.531, 3.848], [3.079, 3.265, 3.848], [3.08, 4.347, 5.399], [1.542, 1.111, 5.409], [3.08, 0.018, 5.362], [1.541, 5.432, 5.399], [0.004, 4.345, 5.399], [4.619, 1.109, 5.4], [0.002, 0.018, 5.363], [4.622, 5.432, 5.403], [3.081, 7.602, 6.841], [0.008, 7.612, 6.85], [1.538, 6.526, 6.944], [4.628, 6.532, 6.943], [4.631, 2.178, 6.976], [0.004, 3.277, 6.972], [1.541, 2.192, 6.982], [3.086, 3.273, 6.979], [3.082, 8.637, 8.362], [0.031, -0.011, 8.352], [3.098, 4.502, 8.458], [6.138, 4.443, 8.491], [1.534, 5.577, 8.549], [4.636, 1.056, 8.512], [1.549, 1.072, 8.546], [4.628, 5.582, 8.556], [3.083, 2.068, 9.929], [4.684, 7.432, 10.106], [6.145, 1.916, 10.331], [1.564, 7.81, 10.429], [1.526, 4.841, 10.678], [4.591, 4.568, 10.748], [4.115, 0.45, 12.765], [1.886, 2.978, 12.82], [6.051, 6.221, 12.93], [3.041, 6.118, 13.417], [4.893, 3.31, 13.498], [1.048, 0.205, 13.467], [1.105, 4.609, 15.432], [2.826, 1.732, 15.596], [5.19, 7.722, 15.554], [2.144, 7.246, 16.323], [4.22, 4.89, 16.206], [5.858, 1.932, 15.981], [6.13, 6.314, 18.526], [1.192, 3.599, 18.448], [4.022, 0.0, 18.532]]}}], "notes_on_the_results": {"notes": ["in its cell the two crystals have mixed, so the interface isn't abrupt: the barrier there is that of the mixed layer found, and not of the contact's own crystal and face, and the interface energy includes the heat of that reaction, as far as this thin cell and short search let it go", "the search could add or remove atoms at the chemical potentials given, as if from a reservoir, and the interface energy includes what that gained; had the two crystals been their only source, with pure elements left over, the same cells would give 0.06 J/m², or less if those elements reacted in turn"]}, "run_times": ["structure search with the learned potential PET-MAD, 2 runs (134 to 138 atoms): 458 to 627 s each on 16 vCPUs (AMD EPYC, Intel Xeon).", "r²SCAN relaxation in our DFT code (134 atoms): 118 s on 16 vCPUs (Intel Xeon).", "r²SCAN single point in our DFT code (134 atoms): 264 s on 16 vCPUs (AMD EPYC)."]}